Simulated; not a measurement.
{"formula": "Zn5Ga7", "space_group": "C2/m", "property": "electric field gradients and quadrupole couplings", "method": {"name": "r²SCAN", "program": "dft", "known_error": "In our tests on 74 crystals, 83 quadrupole couplings of various elements lay typically 10% from the measured ones, and within 25% four times in five, though small ones can be far off."}, "notes": ["The gradients are for atoms at rest. Vzz is the tensor's principal value of largest size. A coupling is the size of eQVzz/h, for the isotope's tabulated quadrupole moment Q (Stone, IAEA, INDC(NDS)-0833, 2021). A site's number counts its element's sites in the structure's order."], "caution": "Some of these results are doubtful; see the notes after them.", "values": {"sites": {"Zn1": {"Vzz_1e21_V_per_m2": 3.6, "asymmetry": 0.11, "isotope": "67Zn", "quadrupole_coupling_size_MHz": 10.6, "highest_NQR_line_MHz": 3.18}, "Zn2": {"Vzz_1e21_V_per_m2": -1.04, "asymmetry": 0.81, "isotope": "67Zn", "quadrupole_coupling_size_MHz": 3.07, "highest_NQR_line_MHz": 0.837}, "Zn3": {"Vzz_1e21_V_per_m2": 1.34, "asymmetry": 0.81, "isotope": "67Zn", "quadrupole_coupling_size_MHz": 3.95, "highest_NQR_line_MHz": 1.08}, "Ga1": {"Vzz_1e21_V_per_m2": 11.0, "asymmetry": 0.22, "Vzz_axis": "at 90° to its shortest bond (to Ga)", "isotope": "69Ga", "quadrupole_coupling_size_MHz": 45.5, "highest_NQR_line_MHz": 22.9}, "Ga2": {"Vzz_1e21_V_per_m2": 1.31, "asymmetry": 0.88, "Vzz_axis": "towards a neighbouring Zn", "isotope": "69Ga", "quadrupole_coupling_size_MHz": 5.44, "highest_NQR_line_MHz": 3.05}, "Ga3": {"Vzz_1e21_V_per_m2": -2.19, "asymmetry": 0.81, "Vzz_axis": "at 28° to its shortest bond (to Ga)", "isotope": "69Ga", "quadrupole_coupling_size_MHz": 9.07, "highest_NQR_line_MHz": 5.0}, "Ga4": {"Vzz_1e21_V_per_m2": 1.97, "asymmetry": 0.85, "Vzz_axis": "at 90° to its shortest bond (to Ga)", "isotope": "69Ga", "quadrupole_coupling_size_MHz": 8.16, "highest_NQR_line_MHz": 4.54}}}, "structure": {"cell": {"a": 12.637, "b": 2.669, "c": 12.277, "beta": 90.62}, "sites": [["Zn", "2a", 0, 0, 0], ["Zn", "4i", 0.0718, 0, 0.6802], ["Zn", "4i", 0.3156, 0, 0.9198], ["Ga", "2d", 0, 0.5, 0.5], ["Ga", "4i", 0.1206, 0, 0.2559], ["Ga", "4i", 0.2634, 0, 0.4063], ["Ga", "4i", 0.3706, 0, 0.1376]], "relaxed_in": "r²SCAN", "starting_structure": "a calculated one from the Alexandria database"}, "ground_state": {"method": "r²SCAN", "program": "dft", "energy_above_hull_meV_per_atom": 100, "magnetic_order": "none"}, "notes_on_the_results": {"notes": ["At Ga2, a coarser mesh of k-points changes the gradient by 17%.", "At Ga3, a coarser mesh of k-points changes the gradient by 13%.", "At Ga4, a coarser mesh of k-points changes the gradient by 6%.", "By Löwdin's projections, Ga1's p orbital along the axis of Vzz holds 0.42 electrons, and the two across it 0.81 each on average; Ga3's p orbital along the axis of Vzz holds 0.69 electrons, and the two across it 0.73 each on average; Ga4's p orbital along the axis of Vzz holds 0.89 electrons, and the two across it 0.89 each on average. These counts move charge from anions to cations, so they compare only between sites with like neighbours, and to about 0.03 electron. In our tests such counts followed large changes of a gradient, but not always those of about 10%.", "At Zn1, Zn2 and Zn3, a coarser mesh of k-points may change the gradient by up to a quarter, or by 0.04 × 10²¹ V/m² where it is small.", "Where the asymmetry is near 1, Vzz's sign and axis say little.", "The remaining notes are on the crystal's structure and ground state.", "The crystal's relaxation moved far from the starting structure."]}, "run_times": {"this_property": ["r²SCAN single point with electric field gradients, 2 runs (12 atoms): 11 s (432 k-points) and 56 s (960 k-points) on 16 vCPUs.", "r²SCAN single point (12 atoms, 432 k-points): 28 s on 16 vCPUs (Intel Xeon).", "Together these used 25 vCPU-minutes."]}}